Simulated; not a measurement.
{"formula": "TaCoB4", "space_group": "P6/mmm", "property": "plasma frequency and Fermi velocity", "method": {"name": "r²SCAN", "program": "The DFT code and BoltzTraP2 26.3.1", "known_error": "In our tests on 28 metals, its plasma frequencies missed the measured ones by 13% in the median and were mostly too high, most of all in the magnets Fe and FeSn, at 1.7 and 2.6 times the measured."}, "notes": ["BoltzTraP2 interpolated the bands from 2028 irreducible k-points. The sums over the Fermi surface are at 300 K, without spin–orbit coupling. The plasma frequency is Drude's, unscreened. All electrons are taken to have one mean free path λ, which isn't calculated. Correlations that make electrons heavier are left out.", "The remaining notes are on the crystal's structure and ground state.", "r²SCAN puts the magnetic metals Cr, Fe and Co too low in energy beside many of their compounds, so one that has been made can seem unstable, most of all where that element is among its competing phases."], "structure": {"cell": {"a": 3.074, "c": 5.935}, "sites": [["Ta", "1a", 0, 0, 0], ["Co", "1b", 0, 0, 0.5], ["B", "4h", "1/3", "2/3", 0.2738]], "relaxed_in": "r²SCAN", "starting_structure": "a calculated one from the Open Quantum Materials Database"}, "values": {"plasma_frequency_eV": 3.07, "rms_fermi_velocity_1e5_m_per_s": 4.21, "resistivity_times_mean_free_path_1e-16_ohm_m2": 25.2, "lowest_plasma_frequency_eV": 2.74, "highest_plasma_frequency_eV": 3.64, "resistivity_times_mean_free_path_along_best_axis_1e-16_ohm_m2": 17.9, "resistivity_times_mean_free_path_along_worst_axis_1e-16_ohm_m2": 31.6}, "ground_state": {"method": "r²SCAN", "program": "dft", "energy_above_hull_meV_per_atom": 135, "magnetic_order": "none"}, "notes_on_the_results": {"notes": ["The plasma frequency is 2.74 eV in the ab plane and 3.64 along c, with a root mean square of 3.07. On their own k-mesh, these sums have 0.16 states per eV and atom at the Fermi level.", "The resistivity times λ is 31.6 × 10⁻¹⁶ Ω m² in the ab plane and 17.9 along c, with a harmonic mean of 25.2."]}, "run_times": {"this_property": ["r²SCAN single point with band energies, 5 runs (6 atoms, 1,183 k-points): from 7 s (bands at 135 k-points) to 11 s (bands at 320 k-points) on 4 vCPUs (AMD EPYC), summing to 47 s.", "r²SCAN single point with band energies, 2 runs (6 atoms, 1,183 k-points): 7 s (bands at 819 k-points) and 7 s (bands at 2,028 k-points) on 16 vCPUs (AMD EPYC).", "BoltzTraP2, band interpolation and Boltzmann transport, 4 runs (6 atoms, 5 bands): from 8 s (135 irreducible k-points) to 33 s (2,028 irreducible k-points) on 4 vCPUs (Intel Xeon), summing to 59 s.", "Together these used 11 vCPU-minutes."]}}